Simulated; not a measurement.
{"formula": "Mg4Zn3In", "space_group": "P4/mmm", "property": "orbital make-up of the electronic states", "method": {"name": "r²SCAN, with Löwdin's projections of the states", "program": "our DFT code", "known_error": "In our tests on 61 crystals, our DFT code and VASP agreed within 0.05 eV on a centre and 1 point on a share nine times in ten, but another choice of orbitals often changes a share by 10 to 60% of itself, and typically moves a centre by 0.1 eV, or by 0.3 for an early metal's d and 0.7 for a metal's p."}, "notes": ["Our DFT code projects the states on free atoms' orbitals, made orthogonal by Löwdin's method, and our own script averages over energy, so counts and shares are approximate.", "A shell's centre is the mean energy of the middle 80% of its filled states, over all its element's atoms, and its marks are the means around their 10% and 90% points. Its count includes its share of the bonds, so a formally empty shell has one too.", "In our tests against measurement (in arXiv:1505.05245 and arXiv:2007.11150), r²SCAN put the d states of Zn and Cd 1.6 to 3.2 eV too high.", "Energies are from the Fermi level, and states are counted down to −17 eV. A shell may have gaps between its marks, so its centre is a mean and needn't be a level. Weight in a distant band can pull a mark far out, and the centre too.", "Densities of states are of both spins, and are converged to about 5%, except beside narrow peaks and in dips. Those at the Fermi level are averaged over about 0.1 eV, so beside a steep edge they take in its tail.", "These states are calculated without spin–orbit coupling, which would split In 5p."], "caution": "Some of these results are doubtful; see the notes after them.", "structure": {"cell": {"a": 4.691, "c": 6.826}, "sites": [["Mg", "4i", 0, 0.5, 0.2342], ["Zn", "1a", 0, 0, 0], ["Zn", "1b", 0, 0, 0.5], ["Zn", "1c", 0.5, 0.5, 0], ["In", "1d", 0.5, 0.5, 0.5]], "relaxed_in": "r²SCAN", "starting_structure": "a calculated one from the Alexandria database"}, "values": {"filled_shells": {"Zn 3d": {"electrons_per_atom": 10.0, "centre_eV": -7.66, "lower_mark_eV": -7.8, "upper_mark_eV": -7.5}, "In 5s": {"electrons_per_atom": 1.7, "centre_eV": -5.95, "lower_mark_eV": -8.4, "upper_mark_eV": -2.1}, "In 5p": {"electrons_per_atom": 3.7, "centre_eV": -2.95, "lower_mark_eV": -6.3, "upper_mark_eV": -0.7}}, "states_at_the_fermi_level_per_eV_per_atom": 0.35, "mean_states_per_eV_per_atom_in_ranges_from_the_fermi_level": {"−1.5 to 0 eV": 0.31, "−0.3 to 0 eV": 0.32, "0 to 0.3 eV": 0.33, "0 to 1.5 eV": 0.31}, "shares_at_the_fermi_level_percent": {"In 5p": 20, "In 5s": 3, "Zn 3d": 1, "the rest": 76}, "states_at_the_fermi_level_per_eV_per_atom_of_its_element": {"Zn 3d": 0.006, "In 5s": 0.076, "In 5p": 0.56}}, "ground_state": {"method": "r²SCAN", "program": "our DFT code", "energy_above_hull_meV_per_atom": 84, "magnetic_order": "none"}, "notes_on_the_results": {"notes": ["Within 1.5 eV of the Fermi level the density of states, per eV and atom and averaged over about 0.1 eV, is highest (0.35) at the Fermi level. Within 1.5 eV of the Fermi level it is lowest (0.26) at +1.35 eV.", "The rest of the states lies in shells that aren't named, such as most elements' outer s, or in no orbital, as between the atoms. At the Fermi level it is so large that the named shells are a poor description. Most metals' empty p shells aren't projected on, so their neighbours' counts and shares take in part of that weight."]}, "run_times": {"this_property": ["Our DFT code, r²SCAN single point with density of states (8 atoms, 320 k-points, 1,960-point k-mesh for the density of states): 13 s on 16 vCPUs (AMD EPYC)."]}}